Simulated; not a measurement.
{"formula": "NaLiFeCl5", "space_group": "C2/c", "property": "refractive index and optical absorption", "method": {"name": "r²SCAN+U+rVV10 by independent particles, moved to HSE06's gap, without excitons, local fields, phonons or spin–orbit coupling", "program": "dft", "known_error": "We have no test on magnets, and in our tests on 54 other crystals with direct gaps over 1.2 eV, it missed the refractive index measured below the gap by 3% on average."}, "notes": ["In a magnet one shift for all transitions is crude, and those within an ion's own shell, which colour many such crystals, are missing.", "The onsets share the error of HSE06's gap. In our tests on 44 magnetic insulators of 3d metals, HSE06 missed the measured gap, mostly an edge of absorption, by 0.7 eV on average, and was usually too wide.", "The remaining notes are on the crystal's structure and ground state.", "In our tests on five chlorides and bromides, the gap in r²SCAN with a U was up to 1.5 eV too narrow.", "r²SCAN+U+rVV10 can choose the wrong magnetic order, or give one to a crystal that really has none."], "values": {"refractive_index_at_long_wavelengths": 1.78, "electronic_permittivity": 3.18, "refractive_index_at_589_nm": 1.87, "refractive_index_at_589_nm_by_polarisation": {"at 20° from a": 1.84, "along b": 1.86, "at 42° from c": 1.91}, "birefringence_at_long_wavelengths": 0.04, "birefringence_at_589_nm": 0.07, "abbe_number": 8.8, "onset_of_direct_absorption_at_1_per_μm_eV": 2.94, "onset_above_band_gap_eV": 0.09, "onset_of_direct_absorption_at_10_per_μm_eV": 3.06, "direct_absorption_at_589_nm_per_μm": 0, "efficiency_of_an_ideal_solar_cell_0.5_μm_thick_by_direct_absorption_percent": 5.3}, "structure": {"cell": {"a": 8.72, "b": 10.902, "c": 8.633, "beta": 111.41}, "sites": [["Na", "4e", 0, 0.3204, 0.25], ["Li", "4a", 0, 0, 0], ["Fe", "4e", 0, 0.6662, 0.25], ["Cl", "4e", 0, 0.0772, 0.25], ["Cl", "8f", 0.1332, 0.2192, 0.6297], ["Cl", "8f", 0.1704, 0.4537, 0.9429]], "relaxed_in": "r²SCAN+U+rVV10 (U = 2.5 eV on Fe)", "starting_structure": "a calculated one from the Alexandria database"}, "ground_state": {"method": "r²SCAN+U+rVV10", "program": "dft", "energy_above_hull_meV_per_atom": 63, "magnetic_order": "antiferromagnetic"}, "notes_on_the_results": {"notes": ["Every transition is moved up by 0.86 eV, which makes the least direct gap 2.85 eV, as in HSE06. That is also its band gap, to within 0.02 eV.", "The transition across r²SCAN+U+rVV10's least direct gap is weak: its Kane energy 2|p|²/m is 0.02 eV, as a mean over polarisations. That is summed over the 3 transitions within about 0.03 eV of the lowest. No transition at that point up to 3.0 eV higher has a mean Kane energy of 1 eV.", "Some polarisation reaches 1 per μm at 2.91 eV, and at 2.99 eV all of them do, a spread of 0.08 eV. The first polarisation lies along c and the last along a, 71° apart.", "Up to 10 eV, the mean ε₂, smoothed by 0.1 eV, has 5 peaks, of which the lowest in energy and the most prominent are 1.9 at 3.1 eV, 2.5 at 4.3 eV, 1.3 at 6.2 eV and 2.2 at 7.0 eV.", "Sunlight (AM1.5G) offers 2.8 mA/cm² above the band gap of 2.84 eV, of which a film 500 nm thick on a mirror, with no reflection at its front, absorbs 2.3. With only the radiative loss of a perfect absorber with that gap, a film's efficiency would be 5.3%."]}, "run_times": {"this_property": ["HSE06 single point with band energies (32 atoms, 12 k-points, bands at 6 k-points, spin-polarised): 69 s on 32 vCPUs (Intel Xeon).", "r²SCAN+U+rVV10 single point with independent-particle optics (32 atoms, 48 k-points, 24-point k-mesh for the optics, 286 bands, k·p interpolation between the k-points, spin-polarised): 3.5 min on 16 vCPUs (Intel Xeon).", "r²SCAN+U+rVV10 single point with independent-particle optics (32 atoms, 48 k-points, 1 k-point for the optics, 75 empty bands, spin-polarised): 1.8 min on 16 vCPUs (Intel Xeon).", "Together these used 2.0 vCPU-hours."]}}